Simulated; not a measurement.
{"formula": "SrRu2BP", "space_group": "I4mm", "property": "plasma frequency and Fermi velocity", "method": {"name": "r²SCAN", "program": "The DFT code and BoltzTraP2 26.3.1", "known_error": "In our tests on 28 metals, its plasma frequencies missed the measured ones by 13% in the median and were mostly too high, most of all in the magnets Fe and FeSn, at 1.7 and 2.6 times the measured."}, "notes": ["BoltzTraP2 interpolated the bands from 210 irreducible k-points. The sums over the Fermi surface are at 300 K, without spin–orbit coupling. The plasma frequency is Drude's, unscreened. All electrons are taken to have one mean free path λ, which isn't calculated. Correlations that make electrons heavier are left out."], "structure": {"cell": {"a": 4.021, "c": 10.746}, "sites": [["Sr", "2a", 0, 0, 0], ["Ru", "4b", 0, 0.5, 0.2416], ["B", "2a", 0, 0, 0.6781], ["P", "2a", 0, 0, 0.3416]], "relaxed_in": "r²SCAN", "starting_structure": "a calculated one from the Open Quantum Materials Database"}, "values": {"plasma_frequency_eV": 2.65, "rms_fermi_velocity_1e5_m_per_s": 4.67, "resistivity_times_mean_free_path_1e-16_ohm_m2": 34.0, "lowest_plasma_frequency_eV": 1.56, "highest_plasma_frequency_eV": 3.05, "resistivity_times_mean_free_path_along_best_axis_1e-16_ohm_m2": 26.3, "resistivity_times_mean_free_path_along_worst_axis_1e-16_ohm_m2": 81.5}, "ground_state": {"method": "r²SCAN", "program": "dft", "energy_above_hull_meV_per_atom": 0, "magnetic_order": "none"}, "notes_on_the_results": {"notes": ["The plasma frequency is 3.05 eV in the ab plane and 1.56 along c, with a root mean square of 2.65. On their own k-mesh, these sums have 0.21 states per eV and atom at the Fermi level.", "The resistivity times λ is 26.3 × 10⁻¹⁶ Ω m² in the ab plane and 81.5 along c, with a harmonic mean of 34.0."]}, "run_times": {"this_property": ["r²SCAN single point with band energies, 3 runs (5 atoms, 512 k-points): from 10 s (bands at 89 k-points) to 23 s (bands at 320 k-points) on 4 vCPUs (AMD EPYC), summing to 48 s.", "BoltzTraP2, band interpolation and Boltzmann transport, 2 runs (5 atoms, 5 bands): 3 s (89 irreducible k-points) and 3 s (210 irreducible k-points) on 4 vCPUs (AMD EPYC).", "Together these used 3.6 vCPU-minutes."]}}